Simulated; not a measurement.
{"formula": "CoRhTe4", "space_group": "P2/m", "property": "optical response and colour of a metal", "method": {"name": "r²SCAN+rVV10", "program": "dft", "known_error": "In our tests on 21 metals, its reflectance near 633 nm missed the measured one by 4 percentage points in the median, but by 19 to 28 in copper, TiN and AuAl₂, and in an earlier test by 38 in VN."}, "notes": ["The spectrum is that of independent particles, without local fields or spin–orbit coupling. The free electrons' damping isn't calculated, but taken as 0.1 eV. The transitions between bands are smeared by 0.1 eV, and their lifetimes, which would smooth peaks and dips, are left out.", "A reflectance is a flat surface's at normal incidence, and the colour is that of its mirror reflection in daylight. They and ε are means over polarisations. The film is free-standing and has that mean ε, and the sunlight is AM1.5G. The sphere is far smaller than the wavelength, and a value for a range is a mean over photon energy. The dip is the lowest clear local minimum from 390 to 750 nm, and its place is only rough.", "Local fields would change ε most for light polarised perpendicular to its layers.", "The lowest plasmon is taken as the first energy at which ε₁ rises through zero with an ε₂ under 2, or under 5 if that zero is sharp. The strongest peak of energy loss can lie far higher. Over 8 eV ε₁ often grazes zero, so the plasmon can be many eV wide, and another zero could have counted. Its energy hasn't been tested against measurement."], "values": {"unscreened_plasma_energy_of_free_electrons_eV": 4.44, "least_unscreened_plasma_energy_over_polarisations_eV": 3.38, "polarisation_of_plasmon_and_onset": "in the direction in which the crystal conducts best", "lowest_plasmon_eV": 18.96, "interband_onset_eV": null, "reflectance_percent": {"450 nm": 54, "550 nm": 55, "633 nm": 51, "650 nm": 51}, "permittivity_at_633_nm": {"ε1": 3.1, "ε2": 20}, "dip_in_reflectance": {"wavelength_nm": 680, "reflectance_percent": 50}, "interband_ε2": {"0.5 eV": 34, "0.75 eV": 26, "1 eV": 26, "1.25 eV": 21, "1.5 eV": 18, "2 eV": 20, "3 eV": 11, "5 eV": 6.3}, "colour_CIELAB": {"L*": 79, "a*": -2, "b*": 0, "C*": 2}, "sunlight_absorbed_by_an_opaque_piece_percent": 43, "daylight_through_a_10_nm_film_percent": 22, "width_of_hyperbolic_range_eV": 0.0, "absorption_of_a_small_sphere_in_water_um2_per_um3": {"400 to 700 nm": 16, "700 to 1350 nm": 6.2}, "mean_interband_ε2_from_800_to_2500_nm": 24}, "structure": {"cell": {"a": 5.494, "b": 3.819, "c": 6.667, "beta": 90.35}, "sites": [["Co", "1a", 0, 0, 0], ["Rh", "1f", 0, 0.5, 0.5], ["Te", "2m", 0.2507, 0, 0.3227], ["Te", "2n", 0.2399, 0.5, 0.844]], "relaxed_in": "r²SCAN+rVV10", "starting_structure": "a calculated one from the Alexandria database"}, "ground_state": {"method": "r²SCAN+rVV10", "program": "dft", "energy_above_hull_meV_per_atom": 34, "magnetic_order": "none"}, "notes_on_the_results": {"notes": ["The free electrons' plasma energy is 4.44 eV (5.0 along b, 4.8 along c and 3.4 along a). The plasmon is given for light polarised in the direction in which the crystal conducts best. That polarisation's ε₁ first rises through zero at 1.58 eV, but with an ε₂ of 19 that is too damped to count as a plasmon. The lowest zero that is sharp, or has little loss, is the plasmon at 18.96 eV.", "For light polarised in the direction in which the crystal conducts best, the ε₂ of the transitions between bands is already over 1 at 0.3 eV, the lowest energy that is looked at, so no onset is given. A clear window, in which it stays under 1 just above the plasmon, is looked for only where the plasmon lies under 5 eV.", "At 633 nm, depending on the polarisation, the reflectance runs from 48 to 53%, a contrast of 6 points by the unrounded values.", "The absorption of a small sphere of it in water has no strong, clear peak between 0.5 and 5 eV, but rises to 70 μm² per μm³ by 5 eV. The sphere's plasmon needs ε₁ near −3.5 and a small ε₂.", "From 5.19 eV to 8 eV, the highest that is looked at, ε₁ is negative for one polarisation and positive for another, and that is the widest of several such stretches. But to count as hyperbolic it has to be larger in size than ε₂ in both, and no such range is 0.05 eV wide. Within that stretch it comes nearest at 6.36 eV, where ε is −0.69 + 3.8i nearly perpendicular to the bc plane and 0.94 + 5.1i at 3° from c.", "The remaining notes are on the crystal's structure and ground state.", "Another structure of this formula, one built by analogy with a form of CoRhS₄, in space group P2_1/c, lies 28 meV per atom below the crystal."]}, "run_times": {"this_property": ["r²SCAN+rVV10 single point with independent-particle optics (6 atoms, 420 k-points, 210-point k-mesh for the optics, 100 bands, k·p interpolation between the k-points): 96 s on 4 vCPUs (AMD EPYC)."]}}